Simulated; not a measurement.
{"film": "amorphous InGaZnO₄ of low density (5.53 g/cm³)", "defect": "an oxygen vacancy", "method": "Plane-wave PAW DFT in VASP 6.6.1, with the potentials In_d, Ga_d_GW, Zn, O and H, at 450 eV, in a periodic amorphous cell of about 72 metal atoms, made self-consistent at the one k-point (¼, ¼, ¼). Each run begins with a rough one in PBEsol, which in a charged cell gives a BRMIX warning, as it starts from neutral atoms. Every run is a single point at a structure that r²SCAN relaxed in our DFT code, in a cell that a learned potential had quenched. A defect's structure is a minimum from a search about one site. It needn't be the lowest there, nor its charge the stable one. The cell has one defect for about 100 O, and a uniform background cancels any charge. Its O are matched to the perfect film's by the least movement, which also names any vacant site, and a distance from the defect is from the nearest of that site and its H. r²SCAN and LAK are meta-GGAs, and HSE06 is a screened hybrid. A quadrupole coupling, as NMR sees it, is C_Q = eQV_zz/h, where V_zz is the largest principal value in size of the electric field gradient at the nucleus, with the atoms at rest and no spin. η is that tensor's asymmetry, from 0 to 1, and near 1 the sign of C_Q means little. Q is 2.85783 for ²H, −25.58 for ¹⁷O, 772 for ¹¹⁵In, 107 for ⁷¹Ga and 122 for ⁶⁷Zn, in mb (Pyykkö, Mol. Phys. 116, 1328, 2018), the last good to 8%. The cores are frozen, so their polarisation is left out. The atoms described are any H, any hydroxyl's O, the nearest metal to any H on metal and, where electrons are trapped, the nearby metal or pair of metals whose spheres gain most s electrons in r²SCAN. Beside an H, those must also match the metals that hold the electrons in our DFT code. If that leaves no O or no metal, the most changed one is added, which is that within 4 Å whose 1s level the defect moves most, up or down. In, Ga and Zn count as bonded to O within 2.65, 2.35 and 2.5 Å, and to H within 2.45, 2.2 and 2.25, and H to O within 1.3.", "film's_making": "The film is modelled by 8 cubic, periodic and stoichiometric cells of 168 atoms, with no surface and no hydrogen of their own. A learned potential cooled each from a melt, at 10 K/ps from 1,900 to 700 K, in a swollen box that it then released, which left it less dense, with wider voids. r²SCAN relaxed the cells to zero pressure, though a cube keeps a shear stress of about 1 GPa, and aged them: it put a vacancy (neutral, and +2) or a proton at each O, or a hydride beside each metal atom, relaxed, undid that and relaxed again, and kept any form that was over 0.04 eV lower with no O–O or metal–metal bond. A wider search can still find lower ones. A sputtered or ALD film isn't made so, and its structure may differ.", "known_errors": "Against PySCF's r²SCAN with all electrons in 11 small molecules, the gradients at In, Ga and Zn were on average 10 to 12% too small with the usual potentials, and 2 to 4% with semicore ones, which free the next s and p shells. With either they were about 4% too small at O, and 3% too large at H. In four cells of amorphous InGaZnO₄, semicore potentials raised In's by 10%, Ga's by 9% and Zn's by 4%. No value here is corrected for that. In five defects' cells with the usual potentials, a cutoff of 600 eV or four k-points moved an element's in r²SCAN by under 1% on average. No larger cell was tried, and no second code has repeated a film.", "lab_check": "Against seven measured couplings of Zn, Ga and O in crystalline oxides and hydroxides, r²SCAN's median miss was 20%, which misses our bar of 15%, LAK's 20% and HSE06's 18%. r²SCAN's were 20 to 26% too small at three Ga, 43% at the one Zn, and up to 17% too large at three O. With semicore potentials, which we tried afterwards, its median miss was 18%. We found none at In or H, or in a film.", "series": "Quadrupole couplings: oxygen vacancies in amorphous InGaZnO₄ of low density (5.53 g/cm³)", "cell": {"name": "cell 1, site 111", "atoms_with_no_defect": "In24 Ga24 Zn24 O96", "side_Å": 13.11, "film's_density_g/cm³": 5.53}, "charge": "0", "metals_about_the_vacant_site_in_the_perfect_film": "InGa2", "atoms_within_4_Å_of_the_defect_or_described_below,_by_their_numbers_in_this_cell,_xyz_in_Å": "the vacant site: 0.00 0.00 0.00; Ga 35: 0.34 -1.48 0.43; In 12: -0.73 -0.09 -1.54; O 122: 0.00 1.92 -1.44; Ga 29: 1.23 2.15 -0.13; O 139: -0.47 -1.68 2.14; O 154: 2.19 -1.65 0.64; O 125: 1.23 -1.42 -2.23; O 105: 2.76 1.03 -0.16; Zn 51: 2.67 -0.79 -1.07; O 114: 0.52 2.50 1.56; O 94: -2.45 1.40 1.35; O 134: -0.16 -3.16 -0.35; O 95: -2.82 0.18 -1.56; O 127: 1.73 -0.01 2.86; Ga 40: -1.30 2.81 1.67; Zn 54: -3.17 1.79 -0.41; Ga 36: 0.13 -2.99 -2.21; O 112: -1.14 -1.77 -3.08; Ga 41: 0.65 -1.24 3.56", "nuclei": [{"nucleus": "¹⁷O of atom 122", "is": "the most changed O within 4 Å", "neighbours_(and_how_many_O_each_metal_has)": "Ga at 1.82 Å (4 O), Zn at 1.98 Å (5 O), In at 2.14 Å (4 O)", "from_the_defect_Å": 2.4, "in_the_perfect_film": "Ga at 1.85 Å (4 O), Zn at 1.94 Å (5 O), In at 2.13 Å (6 O)", "moved_from_there_Å": 0.27, "in_the_perfect_film_in_r²SCAN": {"C_Q_MHz": 4.62, "η": 0.34}, "C_Q_MHz": {"r²SCAN": 5.3, "LAK": 4.88, "HSE06": 5.51}, "η": {"r²SCAN": 0.33, "LAK": 0.37, "HSE06": 0.36}}, {"nucleus": "¹¹⁵In of atom 12", "is": "a metal with a share of the trapped electrons", "neighbours": "O at 2.11, 2.14, 2.32 and 2.47 Å; nearest metal Ga at 2.64 Å", "from_the_defect_Å": 1.71, "in_the_perfect_film": "O at 2.11, 2.13, 2.14, 2.24, 2.28 and 2.32 Å; nearest metal Ga at 3.02 Å", "moved_from_there_Å": 0.55, "s_electrons_gained_in_r²SCAN": 0.13, "in_the_perfect_film_in_r²SCAN": {"C_Q_MHz": -158, "η": 0.35}, "C_Q_MHz": {"r²SCAN": 223, "LAK": 222, "HSE06": 239}, "η": {"r²SCAN": 0.89, "LAK": 0.97, "HSE06": 0.93}}, {"nucleus": "⁷¹Ga of atom 35", "is": "a metal with a share of the trapped electrons", "neighbours": "O at 1.87, 1.90 and 1.92 Å; nearest metal In at 2.64 Å", "from_the_defect_Å": 1.58, "in_the_perfect_film": "O at 1.81, 1.83, 1.85 and 1.86 Å; nearest metal Zn at 2.85 Å", "moved_from_there_Å": 0.29, "s_electrons_gained_in_r²SCAN": 0.09, "in_the_perfect_film_in_r²SCAN": {"C_Q_MHz": 12.6, "η": 0.4}, "C_Q_MHz": {"r²SCAN": -15.0, "LAK": -16.5, "HSE06": -16.0}, "η": {"r²SCAN": 0.75, "LAK": 0.7, "HSE06": 0.72}}], "other_atoms_within_4_Å": {"columns": "the atom (and its neighbours), its distance from the defect in Å, C_Q in MHz in the perfect film in r²SCAN, the same here in r²SCAN, LAK and HSE06, and η here in r²SCAN", "rows": ["Ga 29 (4 O) 2.48 14.0 19.0 19.0 19.7 0.59", "O 139 (Ga3) 2.76 4.99 5.02 4.64 5.24 0.08", "O 154 (InGaZn) 2.81 -3.86 -4.28 -4.05 -4.49 0.63", "O 125 (InGaZn2) 2.92 -1.01 2.58 2.43 2.71 0.63", "O 105 (InGaZn, was In2GaZn) 2.95 2.92 3.66 3.33 3.88 0.42", "Zn 51 (4 O) 2.99 -14.0 15.3 15.6 15.7 0.82", "O 114 (InGa2) 2.99 4.22 3.72 3.48 3.85 0.65", "O 94 (Ga2Zn) 3.12 5.57 5.00 4.63 5.16 0.78", "O 134 (Ga2Zn2, was Ga2Zn) 3.19 4.78 3.75 3.55 3.95 0.56", "O 95 (In2Zn2) 3.23 -3.99 -4.02 -3.78 -4.28 0.25", "O 127 (In2Ga) 3.34 4.54 4.62 4.25 4.86 0.66", "Ga 40 (4 O) 3.52 12.7 11.8 11.7 12.2 0.83", "Zn 54 (4 O) 3.67 -15.7 -14.9 -15.1 -15.5 0.59", "Ga 36 (5 O) 3.72 -20.7 -18.8 -19.0 -19.5 0.69", "O 112 (InGa2Zn) 3.73 2.32 2.01 1.87 2.12 0.67", "Ga 41 (4 O) 3.82 -10.6 -10.1 -10.0 -10.4 0.15"]}, "run_times": ["r²SCAN ground state, with core levels and field gradients, in VASP, 2 runs (167 to 168 atoms): 1,008 to 1,059 s each on 16 vCPUs (AMD EPYC).", "LAK ground state, with core levels and field gradients, in VASP (167 atoms): 796 s on 16 vCPUs (AMD EPYC).", "HSE06 ground state, with core levels and field gradients, in VASP (167 atoms): 2,239 s on 16 vCPUs (Intel Xeon)."]}